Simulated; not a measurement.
{"formula": "Zn2GeSiAs4", "space_group": "I-4", "property": "dielectric response", "method": {"name": "r²SCAN perturbation theory, at 0 K", "program": "dft", "known_error": "In our tests against measurements, in r²SCAN, electronic permittivities of main-group and closed-shell compounds were typically 4% too high (65 crystals), and static ones under 20 were 4% off (85, mostly measured at room temperature)."}, "notes": ["In our tests on crystals that have gaps under 1.5 eV and no Pb or Bi, the electronic permittivity was up to 40% off.", "The indices and the reflectance, at normal incidence, hold well below the gap and above the vibrations, and the polarisability is by Clausius and Mossotti's relation. A single permittivity is a mean over directions, and the single index and the reflectance follow from the mean electronic permittivity. The principal indices are listed lowest first, and the birefringence is their spread.", "Tensors have x along a and y in the plane of a and b, and a Born tensor is that of the atom at its site's listed position, with a row for each direction of the field. An element's sites are numbered in the structure's order.", "The listed frequencies are harmonic, at Γ and transverse, with each degenerate set given once. Stability away from Γ wasn't calculated.", "The static permittivity is for a cell that keeps its shape, so it leaves out any part from a piezoelectric strain."], "values": {"static_permittivity": 13.8, "electronic_permittivity": 12.1, "ionic_permittivity": 1.63, "refractive_index": 3.48, "principal_refractive_indices": [3.469, 3.469, 3.512], "birefringence": 0.043, "reflectance_below_the_gap": 0.307, "electronic_polarisability_Å3_per_formula_unit": 33.1, "static_permittivity_tensor": [[13.7, 0, 0], [0, 13.7, 0], [0, 0, 13.9]], "electronic_permittivity_tensor": [[12.0, 0, 0], [0, 12.0, 0], [0, 0, 12.3]], "born_charges_e": [{"site": "Zn1", "mean": 1.8, "tensor": [[1.83, 0.09, 0], [-0.09, 1.83, 0], [0, 0, 1.74]]}, {"site": "Zn2", "mean": 1.76, "tensor": [[1.9, -0.12, 0], [0.12, 1.9, 0], [0, 0, 1.5]]}, {"site": "Ge", "mean": 1.93, "tensor": [[1.85, -0.14, 0], [0.14, 1.85, 0], [0, 0, 2.08]]}, {"site": "Si", "mean": 1.78, "tensor": [[1.75, 0.39, 0], [-0.39, 1.75, 0], [0, 0, 1.86]]}, {"site": "As", "mean": -1.82, "tensor": [[-1.77, 0.03, 0.15], [0.14, -1.9, 0.01], [0.23, 0.15, -1.8]]}], "infrared_active_frequencies_cm-1": [78, 102, 112, 121, 196, 231, 233, 242, 265, 267, 382, 384], "permittivity_that_each_adds": [0.0, 0.0, 0.01, 0.06, 0.28, 0.2, 0.03, 0.27, 0.3, 0.08, 0.12, 0.27], "other_optical_frequencies_cm-1": [195, 200, 220], "highest_polar_longitudinal_frequency_cm-1": 391}, "structure": {"cell": {"a": 5.64, "c": 11.06}, "sites": [["Zn", "2a", 0, 0, 0], ["Zn", "2c", 0, 0.5, 0.25], ["Ge", "2b", 0, 0, 0.5], ["Si", "2d", 0, 0.5, 0.75], ["As", "8g", 0.2431, 0.256, 0.6276]], "relaxed_in": "r²SCAN", "starting_structure": "a calculated one from the Open Quantum Materials Database"}, "ground_state": {"method": "r²SCAN", "program": "dft", "energy_above_hull_meV_per_atom": 0, "magnetic_order": "none"}, "notes_on_the_results": {"notes": ["Of the 1.63 that the ions add to the mean permittivity, 0.30 comes from the vibration at 265 cm⁻¹ (kinetic energy 50% Ge and 47% As), 0.28 from that at 196 cm⁻¹ (63% Zn and 23% As) and 0.27 from that at 242 cm⁻¹ (62% As and 37% Zn). The polar vibrations' mean frequency, weighted by what each adds and taken over inverse squares, is 254 cm⁻¹. That leaves out those under 196 cm⁻¹, which together add only 0.07.", "The lowest optical vibration's kinetic energy is 48% Zn and 44% As, and the highest one's 81% Si and 19% As.", "The remaining notes are on the crystal's structure and ground state.", "At its size, the gap in r²SCAN is typically 20 to 40% too narrow, by our tests, and can be under half the real one."]}, "run_times": {"this_property": ["r²SCAN DFPT Γ-point phonons, permittivity and Born charges with their ground state (8 atoms, 128 k-points, 960-point k-mesh for the field's response in a reduced basis): 14 min on 16 vCPUs (AMD EPYC)."]}}